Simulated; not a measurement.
{"formula": "Ba2PtO3", "space_group": "Immm", "property": "band gap", "method": {"name": "HSE06, without phonons or spin–orbit coupling, but for the values that name the coupling", "program": "dft", "known_error": "We have no test on such crystals, and in our tests on nine compounds of Pd, Pt or Ir without moments, none an oxide, fluoride or chloride, HSE06 missed the measured gap by 0.3 eV on average, either way."}, "notes": ["The change that spin–orbit coupling makes to the gap is from HSE06 made self-consistent with it.", "Coordinates of k are in the reciprocal axes of the conventional cell."], "values": {"band_gap_eV": 1.68, "gap_type": "indirect", "valence_top_at": "zone-boundary point k = (0.5, 0.5, 0)", "conduction_bottom_at": "zone-boundary point k = (0, 0, 1)", "least_direct_gap_eV": 1.93, "least_direct_gap_at": "zone-boundary point k = (0.5, 0.5, 0)", "band_gap_with_spin_orbit_eV": 1.71, "least_direct_gap_with_spin_orbit_eV": 1.78}, "structure": {"cell": {"a": 3.903, "b": 4.079, "c": 13.294}, "sites": [["Ba", "4i", 0, 0, 0.3548], ["Pt", "2a", 0, 0, 0], ["O", "2d", 0.5, 0, 0.5], ["O", "4i", 0, 0, 0.1554]], "relaxed_in": "r²SCAN", "starting_structure": "a calculated one, made by putting other elements into a structure from the Materials Project or the Crystallography Open Database and relaxing it with the learned potential PET-OMat"}, "ground_state": {"method": "r²SCAN", "program": "dft", "energy_above_hull_meV_per_atom": 0, "band_gap_eV": 0.38, "band_gap_with_spin_orbit_eV": 0.4, "magnetic_order": "none"}, "run_times": {"this_property": ["HSE06 single point with band energies, 2 runs (6 atoms): 8 s (48 k-points, bands at 1 k-point) and 16 s (147 k-points, bands at 7 k-points) on 16 vCPUs (AMD EPYC).", "HSE06+SOC single point with band energies (6 atoms, 48 k-points, bands at 1 k-point): 25 s on 16 vCPUs (AMD EPYC).", "Together these used 13 vCPU-minutes."]}}